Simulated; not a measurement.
{"formula": "TaNbNiRh", "space_group": "P4mm", "property": "electric field gradients and quadrupole couplings", "method": {"name": "r²SCAN", "program": "our DFT code", "known_error": "In our tests on 74 crystals, 83 quadrupole couplings of various elements lay typically 10% from the measured ones, and within 25% four times in five, though small ones can be far off."}, "notes": ["The gradients are for atoms at rest. Vzz is the tensor's principal value of largest size. A coupling is the size of eQVzz/h, for the isotope's tabulated quadrupole moment Q (Stone, IAEA, INDC(NDS)-0833, 2021).", "Spin–orbit coupling is left out, which can move the gradients at and beside Ta. In our tests it moved some heavy elements' by next to nothing, and Bi's in Bi₂Se₃ by over half.", "The gradient at Ni is less sure than the known error says. In our repeats of gradients over 0.3 × 10²¹ V/m² that passed our other checks, our DFT code's and VASP's sizes differed by over a quarter at 17 of 48 sites of Ni and 12 of 44 of Ir, against 4% of all others."], "caution": "Some of these results are doubtful; see the notes after them.", "values": {"sites": {"Ta": {"Vzz_1e21_V_per_m2": 1.4, "asymmetry": 0.0, "isotope": "181Ta", "quadrupole_coupling_size_MHz": 107, "highest_NQR_line_MHz": 23.0}, "Nb": {"Vzz_1e21_V_per_m2": 2.63, "asymmetry": 0.0, "Vzz_axis": "along c (towards a neighbouring Rh)", "isotope": "93Nb", "quadrupole_coupling_size_MHz": 20.4, "highest_NQR_line_MHz": 3.39}, "Ni": {"Vzz_1e21_V_per_m2": -3.86, "asymmetry": 0.0, "isotope": "61Ni", "quadrupole_coupling_size_MHz": 15.1, "highest_NQR_line_MHz": 7.55}, "Rh": {"Vzz_1e21_V_per_m2": -11.8, "asymmetry": 0.0}}}, "structure": {"cell": {"a": 3.188, "c": 5.961}, "sites": [["Ta", "1a", 0, 0, 0], ["Nb", "1b", 0.5, 0.5, 0.308], ["Ni", "1a", 0, 0, 0.5121], ["Rh", "1b", 0.5, 0.5, 0.767]], "relaxed_in": "r²SCAN", "starting_structure": "a calculated one from the Alexandria database"}, "ground_state": {"method": "r²SCAN", "program": "our DFT code", "energy_above_hull_meV_per_atom": 66, "magnetic_order": "none"}, "notes_on_the_results": {"notes": ["By Löwdin's projections, Nb's d orbitals hold 4.34 electrons, and dxy + dx²−y² − (dxz + dyz)/2 − dz² is −0.03, with z along the axis of Vzz. These counts move charge from anions to cations, so they compare only between sites with like neighbours, and to about 0.03 electron. A positive imbalance makes Vzz more positive, but uneven p orbitals, which aren't counted, often outweigh it.", "At Ta, Ni and Rh, a coarser mesh of k-points may change the gradient by up to a quarter, or by 0.04 × 10²¹ V/m² where it is small."]}, "run_times": {"this_property": ["Our DFT code, r²SCAN single point with electric field gradients (4 atoms, 16,250 k-points): 32 s on 16 vCPUs (Intel Xeon).", "Our DFT code, r²SCAN single point with electric field gradients (4 atoms, 6,498 k-points): 42 s on 4 vCPUs (AMD EPYC).", "Our DFT code, r²SCAN single point (4 atoms, 3,388 k-points): 34 s on 4 vCPUs (AMD EPYC).", "Together these used 14 vCPU-minutes."]}}